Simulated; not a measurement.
{"formula": "Sr5Co3F19", "space_group": "Cc", "property": "electric field gradients and quadrupole couplings", "method": {"name": "r²SCAN+U (U = 2.3 eV on Co)", "program": "dft", "known_error": "In our tests on 74 crystals, none a known magnet or with a U, 83 quadrupole couplings lay typically 10% from the measured ones, but small ones can be far off, and in four salts with nearly degenerate d orbitals Fe's Mössbauer splittings were mostly 1.6 to 3 times too large."}, "notes": ["The gradients are for atoms at rest. Vzz is the tensor's principal value of largest size. A coupling is the size of eQVzz/h, for the isotope's tabulated quadrupole moment Q (Stone, IAEA, INDC(NDS)-0833, 2021). A site's number counts its element's sites in the structure's order.", "The gradients are those of the magnetic state, whose order, uneven filling of the orbitals or slight distortion can give a site a gradient or an asymmetry that the structure's symmetry forbids. Where it makes a site's atoms differ, the largest is given. An NQR line leaves out the hyperfine field of that order, which would split it.", "The remaining notes are on the crystal's structure and ground state.", "In our tests on five chlorides and bromides, the gap in r²SCAN with a U was up to 1.5 eV too narrow. We have tested no fluoride, whose gap may be several eV too narrow.", "r²SCAN+U can choose the wrong magnetic order, or give one to a crystal that really has none.", "With a U, an order of the d orbitals can distort a crystal far more than it really does."], "caution": "Some of these results are doubtful; see the notes after them.", "structure": {"cell": {"a": 15.747, "b": 14.114, "c": 7.254, "beta": 114.86}, "sites": [["Sr", "4a", 0, 0.027, 0], ["Sr", "4a", 0.0549, 0.2664, 0.7267], ["Sr", "4a", 0.2158, 0.4339, 0.4056], ["Sr", "4a", 0.2552, 0.0653, 0.9484], ["Sr", "4a", 0.4106, 0.2216, 0.5871], ["Co", "4a", 0.1521, 0.1721, 0.3419], ["Co", "4a", 0.3223, 0.3364, 0.0079], ["Co", "4a", 0.4815, 0.0017, 0.4823], ["F", "4a", 0.0325, 0.3845, 0.9634], ["F", "4a", 0.0551, 0.205, 0.0706], ["F", "4a", 0.0578, 0.0968, 0.3547], ["F", "4a", 0.0888, 0.0962, 0.7743], ["F", "4a", 0.1024, 0.4498, 0.6381], ["F", "4a", 0.1043, 0.279, 0.4402], ["F", "4a", 0.176, 0.0658, 0.1951], ["F", "4a", 0.2298, 0.2388, 0.888], ["F", "4a", 0.2309, 0.4035, 0.0758], ["F", "4a", 0.2427, 0.2524, 0.3433], ["F", "4a", 0.2479, 0.1114, 0.5871], ["F", "4a", 0.2817, 0.4184, 0.7822], ["F", "4a", 0.3578, 0.0561, 0.3429], ["F", "4a", 0.3737, 0.383, 0.5134], ["F", "4a", 0.3884, 0.2552, 0.2272], ["F", "4a", 0.4081, 0.4366, 0.1458], ["F", "4a", 0.4131, 0.2867, 0.9069], ["F", "4a", 0.4251, 0.1057, 0.0208], ["F", "4a", 0.4803, 0.0561, 0.736]], "relaxed_in": "r²SCAN+U (U = 2.3 eV on Co)", "starting_structure": "a calculated one from the Materials Cloud three-dimensional crystals database, as copied in the data set Massive Atomic Diversity"}, "values": {"sites": {"Sr1": {"Vzz_1e21_V_per_m2": 6.23, "asymmetry": 0.59, "isotope": "87Sr", "quadrupole_coupling_size_MHz": 46.0, "highest_NQR_line_MHz": 7.44}, "Sr2": {"Vzz_1e21_V_per_m2": -3.05, "asymmetry": 0.81, "isotope": "87Sr", "quadrupole_coupling_size_MHz": 22.5, "highest_NQR_line_MHz": 3.53}, "Sr3": {"Vzz_1e21_V_per_m2": 5.25, "asymmetry": 0.16, "isotope": "87Sr", "quadrupole_coupling_size_MHz": 38.7, "highest_NQR_line_MHz": 6.44}, "Sr4": {"Vzz_1e21_V_per_m2": -2.89, "asymmetry": 0.14, "isotope": "87Sr", "quadrupole_coupling_size_MHz": 21.3, "highest_NQR_line_MHz": 3.55}, "Sr5": {"Vzz_1e21_V_per_m2": 4.55, "asymmetry": 0.97, "isotope": "87Sr", "quadrupole_coupling_size_MHz": 33.5, "highest_NQR_line_MHz": 5.14}, "Co1": {"Vzz_1e21_V_per_m2": 17.3, "asymmetry": 0.47, "Vzz_axis": "at 16° to its shortest bond (to F)", "isotope": "59Co", "quadrupole_coupling_size_MHz": 175, "highest_NQR_line_MHz": 36.7}, "Co2": {"Vzz_1e21_V_per_m2": 20.3, "asymmetry": 0.49, "isotope": "59Co", "quadrupole_coupling_size_MHz": 206, "highest_NQR_line_MHz": 43.1}, "Co3": {"Vzz_1e21_V_per_m2": 17.5, "asymmetry": 0.5, "Vzz_axis": "towards a neighbouring F", "isotope": "59Co", "quadrupole_coupling_size_MHz": 177, "highest_NQR_line_MHz": 37.0}, "F1": {"Vzz_1e21_V_per_m2": 7.5, "asymmetry": 0.23}, "F2": {"Vzz_1e21_V_per_m2": 6.84, "asymmetry": 0.29}, "F3": {"Vzz_1e21_V_per_m2": 8.02, "asymmetry": 0.12}, "F4": {"Vzz_1e21_V_per_m2": 1.0, "asymmetry": 0.68}, "F5": {"Vzz_1e21_V_per_m2": 6.37, "asymmetry": 0.53}, "F6": {"Vzz_1e21_V_per_m2": 6.89, "asymmetry": 0.3}, "F7": {"Vzz_1e21_V_per_m2": 6.98, "asymmetry": 0.3}, "F8": {"Vzz_1e21_V_per_m2": 7.23, "asymmetry": 0.54}, "F9": {"Vzz_1e21_V_per_m2": 7.84, "asymmetry": 0.47}, "F10": {"Vzz_1e21_V_per_m2": 6.64, "asymmetry": 0.19}, "F11": {"Vzz_1e21_V_per_m2": 7.35, "asymmetry": 0.31}, "F12": {"Vzz_1e21_V_per_m2": 8.42, "asymmetry": 0.32}, "F13": {"Vzz_1e21_V_per_m2": 6.13, "asymmetry": 0.23}, "F14": {"Vzz_1e21_V_per_m2": -2.52, "asymmetry": 0.45}, "F15": {"Vzz_1e21_V_per_m2": 8.51, "asymmetry": 0.24}, "F16": {"Vzz_1e21_V_per_m2": 8.07, "asymmetry": 0.25}, "F17": {"Vzz_1e21_V_per_m2": 7.71, "asymmetry": 0.39}, "F18": {"Vzz_1e21_V_per_m2": 6.64, "asymmetry": 0.32}, "F19": {"Vzz_1e21_V_per_m2": 9.11, "asymmetry": 0.61}}}, "ground_state": {"method": "r²SCAN+U", "program": "dft", "energy_above_hull_meV_per_atom": 0, "magnetic_order": "antiferromagnetic"}, "notes_on_the_results": {"notes": ["By Löwdin's projections, Co1's d orbitals hold 6.70 electrons, and dxy + dx²−y² − (dxz + dyz)/2 − dz² is +0.73, with z along the axis of Vzz; Co2's d orbitals hold 6.69 electrons, and dxy + dx²−y² − (dxz + dyz)/2 − dz² is +0.75, with z along the axis of Vzz; Co3's d orbitals hold 6.71 electrons, and dxy + dx²−y² − (dxz + dyz)/2 − dz² is +0.76, with z along the axis of Vzz. These counts move charge from anions to cations, so they compare only between sites with like neighbours, and to about 0.03 electron. A positive imbalance makes Vzz more positive, but uneven p orbitals, which aren't counted, often outweigh it.", "Where the asymmetry is near 1, Vzz's sign and axis say little.", "The remaining notes are on the crystal's structure and ground state.", "The crystal's relaxation began in space group I4/m with 54 atoms in the primitive cell, and didn't keep that symmetry.", "The electrons with a U may settle in several states, and this is the lowest that a search found in this cell."]}, "run_times": {"this_property": ["r²SCAN+U single point with electric field gradients (54 atoms, 60 k-points, spin-polarised): 7.2 min on 16 vCPUs (Intel Xeon).", "r²SCAN+U single point (54 atoms, 60 k-points, spin-polarised): 20 min on 16 vCPUs (Intel Xeon).", "Together these used 7.4 vCPU-hours."]}}